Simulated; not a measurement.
{"material": "MoP on diamond(001)", "family": "contacts to diamond", "design": {"semiconductor": "diamond", "face": "(001)", "contact": "MoP", "termination": null}, "name": "MoP on diamond(001)", "semiconductor": "diamond", "semiconductor_face": "(001)", "contact": "MoP", "contact_structure": "relaxed from COD 1539074", "contact_space_group": "P-6m2", "spin": "none, so any magnetic order is left out", "terminating_element": null, "segregated_element": null, "method": "Periodic cells of alternating semiconductor and contact, each with two interfaces and its own orientation of the contact, which takes the strain. The learned potential PET-MAD chose each cell's endings and arrangement. Our DFT code then relaxed all but the semiconductor's middle in r²SCAN (PAW, 480 eV). A barrier joins r²SCAN's Fermi level to the bulk's HSE06 band edges through the electrostatic potential in that middle, with spin–orbit coupling in the valence edge. It and the interface energy are means of the cell's two interfaces. The interface energy is against the bulk semiconductor and the strained contact, whose strain energy is the learned potential's, at the chemical potentials given, which are in the middle of any range that is left free, and against the pure element for any added atoms. That with no reservoir has each cell at the potentials that favour it least, of those that the two crystals allow. A relaxation has settled once its forces are under 0.12 eV/Å and the next step promises under 0.03 eV, or once they are under 0.35 eV/Å and two steps have gained under 0.03 eV.", "check_against_measurements": {"summary": "This method failed its comparison with measurements on such contacts. Against published hole barriers of 38 contacts on bare or terminated diamond, it was 0.62 eV off (root mean square), and 0.31 eV too high on average. The difference between two contacts or terminations was 0.66 eV off, which ties with the 0.67 eV of predicting none. Compounds and interface energies are unchecked. That comparison came before terminated faces were made to keep their order, and a rerun of most of those cases was no better. The calculated gap is 5.30 eV, against a measured 5.47 (as quoted by Baumann and Nemanich, Journal of Applied Physics 83, 2072, 1998). So these values are this method's, and aren't known to be a real contact's.", "properties": {}}, "notes": ["with one cell, the barrier is that of the arrangement found, and another search could give a different one", "every interface is clean and at 0 K; the search lets the outer 3 to 4 Å of each crystal mix, which for a reactive metal can take up most or all of the contact, as that may be only 11 Å thick", "the search is short and can miss the lowest arrangement, and the barriers have no image lowering or band bending", "the k-mesh is shifted to leave out the zone's centre, so states at a band's very edge aren't sampled; a negative barrier means that the Fermi level lies in the band, and its size is rough", "VASP supplied the band edges' small steps from the k-mesh to the true extrema, and the spin–orbit shift"], "electron_barrier_eV": 4.36, "hole_barrier_eV": 0.94, "hse06_band_gap_eV": 5.3, "interface_energy_J_per_m2": 4.87, "interface_energy_with_no_reservoir_J_per_m2": 4.98, "values_are": "means over the cells", "cells_without_a_result": 0, "barrier_standard_error_eV": 0.14, "barrier_standard_error_is": "from the 0.14 eV by which such a contact's cells usually scatter", "chemical_potentials_against_the_elements_eV": {"C": 0.0, "Mo": -0.71, "P": -0.71}, "cells": [{"contact_face": "(10-10)", "contact_strains_percent": [0.1, -1.6], "area_angstrom2": 50.7, "formula": "C177Mo24P25", "electron_barrier_eV": 4.36, "hole_barrier_eV": 0.94, "interface_energy_J_per_m2": 4.87, "k_mesh": [4, 4, 1], "largest_force_eV_per_angstrom": 0.193, "relaxation_settled": true, "thickest_mixed_layer_angstrom": 0.0, "contact_atoms": 49, "contact_atoms_over_3.6_angstrom_from_the_semiconductors": 29, "structure_from_the_learned_potential": {"lattice_angstrom": [[5.035, 5.035, 0.0], [-5.035, 5.035, 0.0], [0.663, 3.764, 34.423]], "species": ["P", "P", "P", "P", "P", "Mo", "Mo", "Mo", "Mo", "P", "P", "P", "P", "P", "C", "C", "C", "C", "C", "C", "C", "C", "C", "C", "C", "C", "C", "C", "C", "C", "C", "C", "C", "C", "C", "C", "C", "C", "C", "C", "C", "C", "C", "C", "C", "C", "C", "C", "C", "C", "C", "C", "C", "C", "C", "C", "C", "C", "C", "C", "C", "C", "C", "C", "C", "C", "C", "C", "C", "C", "C", "C", "C", "C", "C", "C", "C", "C", "C", "C", "C", "C", "C", "C", "C", "C", "C", "C", "C", "C", "C", "C", "C", "C", "C", "C", "C", "C", "C", "C", "C", "C", "C", "C", "C", "C", "C", "C", "C", "C", "C", "C", "C", "C", "C", "C", "C", "C", "C", "C", "C", "C", "C", "C", "C", "C", "C", "C", "C", "C", "C", "C", "C", "C", "C", "C", "C", "C", "C", "C", "C", "C", "C", "C", "C", "C", "C", "C", "C", "C", "C", "C", "C", "C", "C", "C", "C", "C", "C", "C", "C", "C", "C", "C", "C", "C", "C", "C", "C", "C", "C", "C", "C", "C", "C", "C", "C", "C", "C", "C", "C", "C", "C", "C", "C", "C", "C", "C", "C", "C", "C", "Mo", "Mo", "Mo", "Mo", "Mo", "P", "P", "P", "P", "P", "Mo", "Mo", "Mo", "Mo", "Mo", "P", "P", "P", "P", "P", "Mo", "Mo", "Mo", "Mo", "Mo", "P", "P", "P", "P", "P", "Mo", "Mo", "Mo", "Mo", "Mo"], "cartesian_positions_angstrom": [[1.339, 3.786, -14.453], [0.343, 0.671, -14.314], [2.318, 6.809, -14.279], [-0.707, 7.793, -14.263], [-1.7, 4.71, -14.193], [1.07, 2.243, -12.69], [1.557, 5.326, -12.529], [-0.011, 8.986, -12.24], [-2.399, 3.381, -12.148], [-0.191, 6.605, -11.566], [2.741, 3.605, -11.536], [-2.376, 5.883, -11.484], [-0.13, 3.871, -11.471], [-0.476, 1.067, -11.315], [2.806, 6.436, -11.188], [0.008, 8.414, -9.754], [-2.497, 3.349, -9.747], [2.546, 3.288, -9.744], [-0.01, 6.787, -9.739], [2.552, 6.774, -9.733], [-2.505, 6.651, -9.714], [-0.008, 3.339, -9.7], [-0.04, 1.672, -9.658], [1.269, 6.398, -8.956], [1.27, 8.743, -8.954], [-1.245, 8.724, -8.924], [1.271, 3.674, -8.939], [-1.262, 3.7, -8.897], [1.257, 1.327, -8.905], [-1.252, 6.38, -8.898], [-1.27, 1.371, -8.836], [1.269, 5.036, -8.12], [-3.772, 5.031, -8.095], [-1.242, 5.04, -8.084], [3.772, 5.039, -8.077], [1.269, 7.564, -7.943], [1.267, 2.518, -7.928], [-1.251, 7.554, -7.922], [-1.264, 2.536, -7.888], [2.515, 5.036, -7.168], [0.011, 5.038, -7.177], [-2.509, 5.039, -7.166], [5.045, 5.033, -7.166], [0.011, 7.564, -7.079], [2.523, 2.522, -7.07], [2.512, 7.567, -7.056], [0.008, 2.526, -7.06], [0.009, 6.286, -6.237], [2.512, 6.284, -6.226], [0.006, 1.247, -6.225], [2.512, 3.792, -6.226], [-2.514, 6.285, -6.226], [-2.52, 3.8, -6.218], [0.015, 3.801, -6.225], [0.004, 8.832, -6.226], [1.259, 6.283, -5.337], [3.779, 6.285, -5.34], [3.776, 3.789, -5.342], [-3.771, 6.276, -5.334], [-1.253, 6.281, -5.341], [-3.774, 3.792, -5.334], [-1.253, 3.793, -5.339], [1.263, 3.793, -5.329], [1.259, 7.555, -4.454], [-1.259, 2.521, -4.454], [1.258, 2.517, -4.454], [-1.258, 7.554, -4.454], [3.776, 5.038, -4.445], [1.26, 5.041, -4.44], [-3.777, 5.033, -4.443], [-1.26, 5.037, -4.445], [0.0, 0.0, -3.561], [0.0, 2.518, -3.561], [-2.518, 2.518, -3.561], [-2.518, 5.036, -3.561], [2.518, 2.518, -3.561], [2.518, 5.036, -3.561], [0.0, 5.036, -3.561], [0.0, 7.553, -3.561], [0.0, 1.259, -2.67], [0.0, 3.777, -2.67], [-2.518, 3.777, -2.67], [-2.518, 6.294, -2.67], [2.518, 3.777, -2.67], [2.518, 6.294, -2.67], [0.0, 6.294, -2.67], [0.0, 8.812, -2.67], [-3.777, 3.777, -1.78], [1.259, 1.259, -1.78], [-1.259, 1.259, -1.78], [-1.259, 3.777, -1.78], [-1.259, 6.294, -1.78], [3.777, 3.777, -1.78], [1.259, 3.777, -1.78], [1.259, 6.294, -1.78], [-3.777, 5.036, -0.89], [1.259, 2.518, -0.89], [-1.259, 2.518, -0.89], [-1.259, 5.036, -0.89], [-1.259, 7.553, -0.89], [3.777, 5.036, -0.89], [1.259, 5.036, -0.89], [1.259, 7.553, -0.89], [-2.518, 2.518, 0.0], [-2.518, 5.036, 0.0], [0.0, 0.0, 0.0], [0.0, 2.518, 0.0], [0.0, 5.036, 0.0], [0.0, 7.553, 0.0], [2.518, 2.518, 0.0], [2.518, 5.036, 0.0], [-2.518, 3.777, 0.89], [-2.518, 6.294, 0.89], [0.0, 1.259, 0.89], [0.0, 3.777, 0.89], [0.0, 6.294, 0.89], [0.0, 8.812, 0.89], [2.518, 3.777, 0.89], [2.518, 6.294, 0.89], [-1.259, 1.259, 1.78], [-1.259, 3.777, 1.78], [-3.777, 3.777, 1.78], [1.259, 1.259, 1.78], [1.259, 3.777, 1.78], [1.259, 6.294, 1.78], [-1.259, 6.294, 1.78], [3.777, 3.777, 1.78], [-1.259, 2.518, 2.67], [-1.259, 5.036, 2.67], [-3.777, 5.036, 2.67], [1.259, 2.518, 2.67], [1.259, 5.036, 2.67], [1.259, 7.553, 2.67], [-1.259, 7.553, 2.67], [3.777, 5.036, 2.67], [0.0, 0.0, 3.561], [0.0, 2.518, 3.561], [-2.518, 2.518, 3.561], [-2.518, 5.036, 3.561], [2.518, 2.518, 3.561], [2.518, 5.036, 3.561], [0.0, 5.036, 3.561], [0.0, 7.553, 3.561], [-2.516, 6.283, 4.443], [-2.516, 3.792, 4.441], [0.003, 1.24, 4.451], [2.52, 6.282, 4.449], [2.522, 3.794, 4.448], [-0.003, 3.79, 4.444], [0.002, 8.822, 4.452], [0.002, 6.278, 4.447], [-1.259, 6.284, 5.331], [3.777, 6.279, 5.335], [-1.266, 3.798, 5.327], [3.78, 3.798, 5.339], [-3.767, 3.792, 5.339], [1.258, 6.282, 5.341], [1.256, 3.792, 5.331], [-3.766, 6.289, 5.337], [-1.257, 2.525, 6.156], [1.262, 2.525, 6.178], [1.268, 7.556, 6.188], [-1.254, 7.56, 6.182], [-3.764, 5.037, 6.285], [3.782, 5.032, 6.286], [-1.262, 5.045, 6.285], [1.26, 5.034, 6.284], [-0.016, 2.525, 6.998], [-2.495, 2.5, 7.024], [2.523, 2.536, 7.033], [0.008, 7.56, 7.04], [-5.014, 5.04, 7.203], [-0.015, 5.041, 7.208], [2.515, 5.037, 7.208], [-2.509, 5.036, 7.231], [0.002, 1.347, 7.982], [-0.021, 3.69, 8.011], [2.529, 6.366, 8.018], [-0.009, 6.394, 8.033], [2.517, 3.713, 8.041], [-2.499, 3.66, 8.031], [-2.524, 6.404, 8.053], [0.018, 8.732, 8.059], [1.236, 3.331, 8.749], [1.222, 1.805, 8.776], [-1.227, 1.583, 8.814], [-1.265, 6.738, 8.838], [1.264, 6.737, 8.834], [1.299, 8.357, 8.834], [-1.24, 3.235, 8.879], [-1.257, 8.423, 8.888], [4.374, 5.102, 10.627], [-2.568, 3.938, 10.661], [0.568, 2.877, 10.71], [-1.484, 7.105, 10.857], [1.458, 6.046, 10.853], [-0.527, 4.993, 11.594], [-3.537, 5.93, 11.604], [2.456, 4.047, 11.653], [0.486, 8.08, 11.66], [-1.576, 1.993, 11.682], [-0.022, 6.512, 13.51], [1.992, 2.475, 13.516], [-1.019, 3.495, 13.53], [-4.048, 4.502, 13.543], [3.001, 5.513, 13.56], [1.989, 7.523, 14.481], [-2.031, 5.503, 14.461], [-0.013, 1.484, 14.469], [-1.036, 8.515, 14.463], [0.988, 4.497, 14.468], [0.489, 2.99, 16.338], [1.496, 6.004, 16.346], [-1.539, 7.01, 16.333], [-2.548, 4.0, 16.341], [4.51, 4.999, 16.331], [-1.521, 1.984, 17.275], [-0.527, 5.004, 17.277], [-3.556, 6.01, 17.285], [0.463, 8.016, 17.286], [2.505, 3.98, 17.286], [1.996, 2.47, 19.149], [3.018, 5.497, 19.088], [-0.022, 6.486, 19.125], [-1.016, 3.513, 19.121], [-4.076, 4.502, 19.114]]}, "structure_relaxed_in_r2scan": {"lattice_angstrom": [[5.035, 5.035, 0.0], [-5.035, 5.035, 0.0], [0.639, 3.8, 34.416]], "species": ["P", "P", "P", "P", "P", "Mo", "Mo", "Mo", "Mo", "P", "P", "P", "P", "P", "C", "C", "C", "C", "C", "C", "C", "C", "C", "C", "C", "C", "C", "C", "C", "C", "C", "C", "C", "C", "C", "C", "C", "C", "C", "C", "C", "C", "C", "C", "C", "C", "C", "C", "C", "C", "C", "C", "C", "C", "C", "C", "C", "C", "C", "C", "C", "C", "C", "C", "C", "C", "C", "C", "C", "C", "C", "C", "C", "C", "C", "C", "C", "C", "C", "C", "C", "C", "C", "C", "C", "C", "C", "C", "C", "C", "C", "C", "C", "C", "C", "C", "C", "C", "C", "C", "C", "C", "C", "C", "C", "C", "C", "C", "C", "C", "C", "C", "C", "C", "C", "C", "C", "C", "C", "C", "C", "C", "C", "C", "C", "C", "C", "C", "C", "C", "C", "C", "C", "C", "C", "C", "C", "C", "C", "C", "C", "C", "C", "C", "C", "C", "C", "C", "C", "C", "C", "C", "C", "C", "C", "C", "C", "C", "C", "C", "C", "C", "C", "C", "C", "C", "C", "C", "C", "C", "C", "C", "C", "C", "C", "C", "C", "C", "C", "C", "C", "C", "C", "C", "C", "C", "C", "C", "C", "C", "C", "Mo", "Mo", "Mo", "Mo", "Mo", "P", "P", "P", "P", "P", "Mo", "Mo", "Mo", "Mo", "Mo", "P", "P", "P", "P", "P", "Mo", "Mo", "Mo", "Mo", "Mo", "P", "P", "P", "P", "P", "Mo", "Mo", "Mo", "Mo", "Mo"], "cartesian_positions_angstrom": [[1.295, 3.848, -14.49], [0.292, 0.712, -14.318], [2.294, 6.839, -14.298], [-0.767, 7.861, -14.235], [-1.709, 4.733, -14.181], [1.076, 2.288, -12.71], [1.527, 5.363, -12.541], [-0.002, 9.0, -12.212], [-2.425, 3.415, -12.146], [-0.188, 6.648, -11.566], [2.708, 3.659, -11.506], [-2.418, 5.906, -11.482], [-0.136, 3.896, -11.458], [-0.474, 1.107, -11.333], [2.814, 6.47, -11.192], [0.002, 8.419, -9.763], [-2.51, 3.342, -9.757], [2.533, 3.291, -9.73], [-0.013, 6.777, -9.74], [2.549, 6.768, -9.727], [-2.514, 6.658, -9.71], [-0.011, 3.341, -9.696], [-0.035, 1.685, -9.665], [1.264, 6.383, -8.96], [1.262, 8.737, -8.949], [-1.253, 8.727, -8.925], [1.264, 3.678, -8.925], [-1.266, 3.694, -8.905], [1.251, 1.321, -8.906], [-1.254, 6.373, -8.901], [-1.273, 1.357, -8.846], [1.26, 5.036, -8.12], [-3.777, 5.025, -8.104], [-1.255, 5.033, -8.097], [3.769, 5.033, -8.085], [1.258, 7.557, -7.945], [1.263, 2.511, -7.926], [-1.255, 7.554, -7.923], [-1.266, 2.529, -7.896], [2.512, 5.036, -7.177], [0.001, 5.029, -7.18], [-2.518, 5.033, -7.173], [5.038, 5.03, -7.172], [0.003, 7.552, -7.078], [2.518, 2.517, -7.07], [2.509, 7.557, -7.068], [0.003, 2.52, -7.063], [0.006, 6.278, -6.238], [2.512, 6.281, -6.229], [0.0, 1.244, -6.226], [2.516, 3.792, -6.232], [-2.518, 6.278, -6.231], [-2.526, 3.789, -6.228], [0.005, 3.789, -6.226], [0.002, 8.824, -6.232], [1.258, 6.278, -5.34], [3.774, 6.28, -5.339], [3.778, 3.786, -5.342], [-3.776, 6.281, -5.339], [-1.256, 6.278, -5.346], [-3.78, 3.792, -5.337], [-1.262, 3.792, -5.342], [1.261, 3.79, -5.34], [1.259, 7.552, -4.455], [-1.259, 2.52, -4.456], [1.259, 2.518, -4.454], [-1.258, 7.549, -4.456], [3.776, 5.033, -4.447], [1.259, 5.034, -4.445], [-3.777, 5.036, -4.444], [-1.258, 5.036, -4.446], [0.0, 0.0, -3.561], [0.0, 2.518, -3.561], [-2.518, 2.518, -3.561], [-2.518, 5.036, -3.561], [2.518, 2.518, -3.561], [2.518, 5.036, -3.561], [0.0, 5.036, -3.561], [0.0, 7.553, -3.561], [0.0, 1.259, -2.67], [0.0, 3.777, -2.67], [-2.518, 3.777, -2.67], [-2.518, 6.294, -2.67], [2.518, 3.777, -2.67], [2.518, 6.294, -2.67], [0.0, 6.294, -2.67], [0.0, 8.812, -2.67], [-3.777, 3.777, -1.78], [1.259, 1.259, -1.78], [-1.259, 1.259, -1.78], [-1.259, 3.777, -1.78], [-1.259, 6.294, -1.78], [3.777, 3.777, -1.78], [1.259, 3.777, -1.78], [1.259, 6.294, -1.78], [-3.777, 5.036, -0.89], [1.259, 2.518, -0.89], [-1.259, 2.518, -0.89], [-1.259, 5.036, -0.89], [-1.259, 7.553, -0.89], [3.777, 5.036, -0.89], [1.259, 5.036, -0.89], [1.259, 7.553, -0.89], [-2.518, 2.518, 0.0], [-2.518, 5.036, 0.0], [0.0, 0.0, 0.0], [0.0, 2.518, 0.0], [0.0, 5.036, 0.0], [0.0, 7.553, 0.0], [2.518, 2.518, 0.0], [2.518, 5.036, 0.0], [-2.518, 3.777, 0.89], [-2.518, 6.294, 0.89], [0.0, 1.259, 0.89], [0.0, 3.777, 0.89], [0.0, 6.294, 0.89], [0.0, 8.812, 0.89], [2.518, 3.777, 0.89], [2.518, 6.294, 0.89], [-1.259, 1.259, 1.78], [-1.259, 3.777, 1.78], [-3.777, 3.777, 1.78], [1.259, 1.259, 1.78], [1.259, 3.777, 1.78], [1.259, 6.294, 1.78], [-1.259, 6.294, 1.78], [3.777, 3.777, 1.78], [-1.259, 2.518, 2.67], [-1.259, 5.036, 2.67], [-3.777, 5.036, 2.67], [1.259, 2.518, 2.67], [1.259, 5.036, 2.67], [1.259, 7.553, 2.67], [-1.259, 7.553, 2.67], [3.777, 5.036, 2.67], [0.0, 0.0, 3.561], [0.0, 2.518, 3.561], [-2.518, 2.518, 3.561], [-2.518, 5.036, 3.561], [2.518, 2.518, 3.561], [2.518, 5.036, 3.561], [0.0, 5.036, 3.561], [0.0, 7.553, 3.561], [-2.516, 6.282, 4.452], [-2.516, 3.79, 4.449], [0.003, 1.244, 4.45], [2.518, 6.278, 4.45], [2.517, 3.791, 4.451], [-0.002, 3.792, 4.448], [0.002, 8.825, 4.452], [-0.002, 6.281, 4.453], [-1.259, 6.285, 5.345], [3.778, 6.274, 5.333], [-1.262, 3.793, 5.337], [3.778, 3.792, 5.34], [-3.772, 3.787, 5.342], [1.257, 6.279, 5.343], [1.256, 3.79, 5.339], [-3.771, 6.281, 5.344], [-1.262, 2.515, 6.159], [1.262, 2.523, 6.179], [1.258, 7.551, 6.188], [-1.253, 7.56, 6.186], [-3.77, 5.028, 6.291], [3.78, 5.029, 6.287], [-1.266, 5.042, 6.29], [1.256, 5.032, 6.287], [-0.02, 2.519, 7.001], [-2.502, 2.498, 7.019], [2.53, 2.532, 7.037], [-0.003, 7.553, 7.049], [-5.019, 5.033, 7.213], [-0.016, 5.03, 7.215], [2.516, 5.033, 7.21], [-2.516, 5.035, 7.229], [-0.006, 1.345, 7.987], [-0.017, 3.682, 8.01], [2.525, 6.357, 8.01], [-0.01, 6.372, 8.042], [2.524, 3.711, 8.047], [-2.502, 3.667, 8.027], [-2.527, 6.398, 8.052], [0.016, 8.729, 8.069], [1.237, 3.326, 8.753], [1.215, 1.793, 8.784], [-1.241, 1.596, 8.82], [-1.273, 6.714, 8.842], [1.269, 6.731, 8.821], [1.299, 8.323, 8.82], [-1.246, 3.248, 8.895], [-1.256, 8.449, 8.899], [4.297, 5.134, 10.679], [-2.621, 4.04, 10.621], [0.496, 2.916, 10.708], [-1.503, 7.168, 10.874], [1.387, 6.103, 10.862], [-0.553, 5.058, 11.599], [-3.594, 6.004, 11.578], [2.367, 4.092, 11.623], [0.465, 8.152, 11.628], [-1.656, 2.064, 11.651], [-0.088, 6.587, 13.493], [1.924, 2.535, 13.477], [-1.095, 3.562, 13.504], [-4.106, 4.572, 13.509], [2.934, 5.579, 13.509], [1.928, 7.592, 14.462], [-2.1, 5.569, 14.437], [-0.076, 1.553, 14.434], [-1.099, 8.597, 14.427], [0.929, 4.573, 14.446], [0.418, 3.062, 16.31], [1.43, 6.08, 16.352], [-1.599, 7.084, 16.307], [-2.604, 4.069, 16.329], [4.442, 5.072, 16.301], [-1.577, 2.041, 17.252], [-0.589, 5.082, 17.247], [-3.615, 6.093, 17.264], [0.397, 8.102, 17.258], [2.44, 4.044, 17.272], [1.936, 2.546, 19.172], [2.948, 5.579, 19.092], [-0.076, 6.562, 19.101], [-1.08, 3.585, 19.092], [-4.15, 4.582, 19.104]]}}], "notes_on_the_results": {"notes": ["the search could add or remove atoms at the chemical potentials given, as if from a reservoir, and the interface energy includes what that gained; had the two crystals been their only source, with pure elements left over, the same cells would give 4.98 J/m², or less if those elements reacted in turn"]}, "run_times": ["structure search with the learned potential PET-MAD (226 atoms): 1,319 s on 16 vCPUs (AMD EPYC).", "r²SCAN relaxation in our DFT code (226 atoms): 384 s on 16 vCPUs (AMD EPYC).", "r²SCAN single point in our DFT code (226 atoms): 1,000 s on 16 vCPUs (Intel Xeon)."]}